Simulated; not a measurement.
{"material": "ZrO2 with Al on 6.25% of the cation sites and compensating vacancies on 1.56% of the O sites, as a (111) film at -1% biaxial strain", "wanted": "its permittivity, stiffness and piezoelectric constants", "series": ["Fluorite oxides with 2 Al on cation sites and 1 anion vacancy, in a cell of 32 formula units, as a (111) film at -1% strain: the host changes", "ZrO2 with 2 Al on cation sites and 1 anion vacancy, in a cell of 32 formula units, as a (111) film: the strain changes", "ZrO2 with 2 X on cation sites and 1 anion vacancy, in a cell of 32 formula units, as a (111) film at -1% strain: the element X changes"], "method": "Plane-wave PAW DFT in our DFT code, at 0 K, in a neutral periodic cell of 32 formula units, Zr30Al2O63, with a smooth cutoff centred at 570 eV (510 in HSE06). Structures were searched with the learned potential PET-MAD, and relaxed on the forces of r²SCAN+rVV10. The cations are in one fixed quasi-random arrangement. Vacancies and guest anions are on the lowest sites that a search of each stress-free phase found. The search for the tetragonal phase leans against forms in which Hf and Zr lose their eighth bond, so such a form can lie lower. The film is a bulk cell with no surfaces, whose plane is held at this strain from the same composition's stress-free polar phase (positive is tensile). It can stretch and shear out of that plane. The other phases are clamped to that plane, each in the lowest of the orientations that fit it best. One that wasn't found may last in an orientation that fits less well. Values in r²SCAN, PBEsol and LDA are each relaxed again in that functional, on its own lattice. Gaps are between the last filled and the first empty level on four k-points that include Γ, after a search for lower electronic states, and HSE06's are on the r²SCAN+rVV10 structures. Optical permittivities and Born charges are by perturbation theory, on k-points that our DFT code refines. The ions' harmonic response, the stiffness and the Berry phases are by finite differences on the k-point (¼, ¼, ¼).", "definitions": "Permittivities are relative and at fixed strain, stiffnesses are at fixed field, and piezoelectric constants are the proper ones. All are those of one domain, with no part from moving walls, hopping defects or a change of phase. Axes 1, 2 and 3 are x, y and z, which lie along or near each cell's a, b and c. In the polar phase a is the long axis, and c points along the polarisation as counted from the fluorite structure. The tetragonal phase has a cell like the fluorite's, and its fourfold axis is that of its largest shift, which is usually a. d33f is along the normal of the film, with the plane across it clamped. A mean is a third of the trace. Stiffnesses are the slopes of the stress in the strained state, and C13 is that of σ3. The effective polar frequency is that at which one vibration with all the Born charges' strength would give the ions' part of the permittivity. The shifts are means along axis 3, for a field or a strain along it, and linearity is tested only there. Coordinations are Hoppe's effective ones.", "known_errors": ["Mean errors of r²SCAN+rVV10 against measurements at room temperature, with marks that were set beforehand: monoclinic and polar fluorites' static permittivity, 17% on 4 values (mark 25%); bulk yttria-stabilised zirconia's static permittivity, 21% on 4 values (mark 20%) and 44% on 1 change with doping, which misses; doped tetragonal and cubic films' static permittivity, 41% on 6 values (mark 25%), which misses; yttria-stabilised zirconia's optical permittivity, 9% on 1 value (mark 10%).", "For HfO2 and its alloys alone, the sizes were off by these amounts: static permittivity −31 to +145% (8 values).", "For ZrO2 and its alloys alone, the sizes were off by these amounts: static permittivity −11 to +27% (6 values); optical permittivity +9% (1 value).", "Laboratories differ by up to about half on these permittivities. Stiffnesses, piezoelectric constants, strained films and uncompensated vacancies weren't checked against measurements.", "Against denser k-meshes, in one or two doped cells, the semilocal permittivities, stiffnesses and e33 moved by 0.2% at most, and the shears' e by under 2%, but the one k-point splits tetragonal HfO2's two equal principal values by up to 6%.", "In 16 polar cells VASP, along our DFT code's patterns of shifts, differed on average by 2.9% in the ions' part of ε33, 3.7% in e33 and 0.6% in C33.", "In 3 doped hafnias, the standard deviation between two or three quasi-random arrangements was 0 to 2% in the monoclinic phase's mean static permittivity, 1 to 5% in the polar one's, 18 to 39% in the tetragonal one's and 7 to 43% in e33.", "In 5 doped zirconias, the standard deviation between two or three quasi-random arrangements was 0 to 1% in the monoclinic phase's mean static permittivity, 1 to 10% in the polar one's, 2 to 7% in the tetragonal one's and 3 to 32% in e33."], "doubts": ["Some of these results are doubtful; see the notes after them."], "phases": {"polar orthorhombic (Pca2₁)": {"mean_static_permittivity": {"r²SCAN+rVV10": 32.7, "r²SCAN": 33.3, "PBEsol": 37.3, "LDA": 39.2}, "static_permittivity_normal_to_the_film": {"r²SCAN+rVV10": 32.9, "r²SCAN": 34.0, "PBEsol": 36.9, "LDA": 39.0}, "static_permittivity_11_22_33": {"r²SCAN+rVV10": [20.6, 28.3, 49.3], "r²SCAN": [20.9, 29.9, 49.0], "PBEsol": [21.9, 29.8, 60.2], "LDA": [20.9, 28.1, 68.8]}, "mean_optical_permittivity": {"r²SCAN+rVV10": 4.93, "r²SCAN": 4.91, "PBEsol": 5.38, "LDA": 5.37}, "e33_C_per_m2": {"r²SCAN+rVV10": -2.24, "r²SCAN": -1.84, "PBEsol": -2.71, "LDA": -4.06}, "e31_C_per_m2": {"r²SCAN+rVV10": -0.4, "r²SCAN": -0.49, "PBEsol": -0.1, "LDA": 0.44}, "e32_C_per_m2": {"r²SCAN+rVV10": -2.51, "r²SCAN": -2.33, "PBEsol": -2.92, "LDA": -3.4}, "e15_C_per_m2": {"r²SCAN+rVV10": 0.12, "r²SCAN": 0.06, "PBEsol": 0.19, "LDA": 0.36}, "e24_C_per_m2": {"r²SCAN+rVV10": 1.07, "r²SCAN": 1.09, "PBEsol": 1.09, "LDA": 1.12}, "d33f_pm_per_V": {"r²SCAN+rVV10": -9.6, "r²SCAN": -11.52, "PBEsol": -13.26, "LDA": -17.76}, "C11_C22_C33_GPa": {"r²SCAN+rVV10": [340, 393, 397], "r²SCAN": [318, 391, 398], "PBEsol": [331, 376, 377], "LDA": [365, 396, 385]}, "C23_C13_C12_GPa": {"r²SCAN+rVV10": [134, 118, 141], "r²SCAN": [134, 109, 133], "PBEsol": [128, 118, 141], "LDA": [131, 138, 159]}, "C44_C55_C66_GPa": {"r²SCAN+rVV10": [69, 37, 82], "r²SCAN": [67, 33, 71], "PBEsol": [64, 20, 78], "LDA": [66, 2, 84]}, "gap_eV": {"r²SCAN+rVV10": 4.08, "r²SCAN": 4.1, "PBEsol": 3.63, "LDA": 3.64, "HSE06": 5.2}, "lattice_constants_A": {"r²SCAN+rVV10": [5.244, 5.036, 5.049], "r²SCAN": [5.265, 5.045, 5.063], "PBEsol": [5.226, 5.026, 5.037], "LDA": [5.174, 4.993, 4.997]}, "what_explains_them_in_r²SCAN+rVV10": {"angles_deg": [89.2, 89.2, 89.1], "volume_per_cation_site_A3": 33.32, "density_g_per_cm3": 5.916, "by_element": {"Al": {"coordination": 4.9, "bond_A": 1.879, "bader_charge_e": 2.59, "mean_born_charge_e": 3.36, "shift_against_O_pm_per_MV_per_cm": 1.83, "shift_against_O_pm_per_percent_of_strain": -1.71}, "Zr": {"coordination": 6.5, "bond_A": 2.132, "bader_charge_e": 2.69, "mean_born_charge_e": 5.33, "shift_against_O_pm_per_MV_per_cm": 1.96, "shift_against_O_pm_per_percent_of_strain": -1.46}, "O": {"coordination": 3.2, "bond_A": 2.111, "bader_charge_e": -1.36, "mean_born_charge_e": -2.64}}, "mean_stress_in_the_plane_GPa": -3.0, "anions'_mean_polar_shift_A": 0.211, "vacancies'_and_guest_anions'_sites": [{"what": "anion vacancy", "bonded_sites": ["Al", "Zr", "Zr"], "nearest_dopant_A": 2.1}], "effective_polar_frequency_per_cm": 258, "ions'_part_of_the_permittivity_33": {"linear": 44.4, "between fields of ±1 MV/cm": 44.2}, "with_the_ions_clamped": {"e33_C_per_m2": 0.54, "C33_GPa": 451}, "ions'_part_of_e33_C_per_m2": {"linear": -2.78, "between strains of ±0.5%": -2.81}}}, "tetragonal (P4₂/nmc)": {"orientation": "It has its fourfold axis at about 55° to the film's normal.", "mean_static_permittivity": {"r²SCAN+rVV10": 47.1, "r²SCAN": 66.0, "PBEsol": 53.6, "LDA": 36.6}, "static_permittivity_normal_to_the_film": {"r²SCAN+rVV10": 59.3, "r²SCAN": 95.4, "PBEsol": 70.2, "LDA": 40.0}, "static_permittivity's_principal_values": {"r²SCAN+rVV10": [19.2, 44.4, 77.7], "r²SCAN": [19.1, 49.7, 129.1], "PBEsol": [20.5, 47.4, 92.9], "LDA": [20.9, 39.8, 49.1]}, "mean_optical_permittivity": {"r²SCAN+rVV10": 4.96, "r²SCAN": 4.92, "PBEsol": 5.41, "LDA": 5.42}, "gap_eV": {"r²SCAN+rVV10": 4.28, "r²SCAN": 4.29, "PBEsol": 3.85, "LDA": 3.89, "HSE06": 5.41}, "lattice_constants_A": {"r²SCAN+rVV10": [5.213, 5.059, 5.066], "r²SCAN": [5.238, 5.071, 5.079], "PBEsol": [5.192, 5.049, 5.056], "LDA": [5.125, 5.009, 5.016]}, "share_of_Hf_and_Zr_with_eight_bonds_of_those_that_vacancies_allow": {"r²SCAN+rVV10": 0.88, "r²SCAN": 0.88, "PBEsol": 0.88, "LDA": 0.91}, "what_explains_them_in_r²SCAN+rVV10": {"angles_deg": [88.7, 89.4, 89.2], "volume_per_cation_site_A3": 33.38, "density_g_per_cm3": 5.905, "by_element": {"Al": {"coordination": 4.0, "bond_A": 1.819, "bader_charge_e": 2.59, "mean_born_charge_e": 3.26, "shift_against_O_pm_per_MV_per_cm": 1.76}, "Zr": {"coordination": 6.5, "bond_A": 2.143, "bader_charge_e": 2.69, "mean_born_charge_e": 5.35, "shift_against_O_pm_per_MV_per_cm": 2.32}, "O": {"coordination": 3.1, "bond_A": 2.115, "bader_charge_e": -1.36, "mean_born_charge_e": -2.65}}, "mean_stress_in_the_plane_GPa": 0.1, "anions'_mean_tetragonal_shift_along_a_b_c_A": [0.29, 0.0, 0.05], "vacancies'_and_guest_anions'_sites": [{"what": "anion vacancy", "bonded_sites": ["Al", "Zr", "Zr", "Zr"], "nearest_dopant_A": 2.4}], "effective_polar_frequency_per_cm": 209, "ions'_part_of_the_permittivity_33": {"linear": 57.0, "between fields of ±1 MV/cm": 55.8}}}, "monoclinic (P2₁/c)": {"not_found": "It distorted past our own limits for counting it as that phase. It ended 0.33 Å rms from the pure monoclinic phase, with 2 atoms over 0.7 Å from its sites, and 49% of the way to the tetragonal phase."}}, "changes": {"from": "ZrO2 with Al on 6.25% of the cation sites and compensating vacancies on 1.56% of the O sites, as a (111) film at 0% biaxial strain", "the polar phase's static permittivity normal to the film": {"r²SCAN+rVV10": 2.2, "r²SCAN": 3.4, "PBEsol": 3.6, "LDA": 6.5, "methods_agree_on_the_sign": "yes"}, "the polar phase's e33, in C/m²": {"r²SCAN+rVV10": -0.73, "r²SCAN": -0.69, "PBEsol": -1.1, "LDA": -2.14, "methods_agree_on_the_sign": "yes"}, "the polar phase's d33 with its plane clamped, in pm/V": {"r²SCAN+rVV10": -6.01, "r²SCAN": -8.53, "PBEsol": -9.09, "LDA": -13.82, "methods_agree_on_the_sign": "yes"}, "the tetragonal phase's static permittivity normal to the film, with its fourfold axis at about 55° to the film's normal": {"r²SCAN+rVV10": 22.9, "r²SCAN": 61.3, "PBEsol": 32.2, "LDA": 3.4, "methods_agree_on_the_sign": "yes"}}, "r²SCAN+rVV10_structure_of_the_polar_phase": {"cell_A": [[10.487, 0.084, 0.059], [0.079, 10.071, 0.059], [0.079, 0.084, 10.097]], "fractional_positions": {"Al": "0.0031 0.0057 0.9975; 0.7803 0.5016 0.7303", "Zr": "0.9854 0.9963 0.5000; 0.0104 0.7643 0.7580; 0.0139 0.7701 0.2422; 0.9796 0.4939 0.9968; 0.9896 0.5011 0.4971; 0.9991 0.2522 0.7529; 0.0182 0.2550 0.2538; 0.7590 0.9867 0.7570; 0.7551 0.9911 0.2492; 0.7319 0.7317 0.9744; 0.7360 0.7580 0.4989; 0.7663 0.4889 0.2550; 0.7354 0.2641 0.9865; 0.7401 0.2665 0.5151; 0.5002 0.9934 0.9990; 0.4873 0.9941 0.5028; 0.5076 0.7466 0.7458; 0.5193 0.7531 0.2475; 0.4785 0.4858 0.0040; 0.4861 0.4935 0.5051; 0.5073 0.2558 0.7531; 0.5250 0.2575 0.2606; 0.2610 0.9912 0.7551; 0.2708 0.9932 0.2485; 0.2366 0.7561 0.0002; 0.2324 0.7609 0.5004; 0.2546 0.4911 0.7507; 0.2644 0.4894 0.2552; 0.2295 0.2521 0.0026; 0.2358 0.2590 0.5050", "O": "0.8577 0.8553 0.8725; 0.8841 0.8632 0.6215; 0.8615 0.8565 0.3681; 0.9084 0.9219 0.1223; 0.9188 0.6004 0.8255; 0.8173 0.5958 0.5756; 0.9324 0.5960 0.3195; 0.8181 0.5899 0.0819; 0.8413 0.3769 0.8607; 0.8897 0.3713 0.6248; 0.8685 0.3582 0.3761; 0.8852 0.3394 0.1160; 0.9070 0.1144 0.8877; 0.8346 0.1140 0.6149; 0.9221 0.0988 0.3326; 0.6068 0.8736 0.8689; 0.6370 0.8956 0.6223; 0.6140 0.8931 0.3685; 0.6566 0.8711 0.1170; 0.6748 0.6301 0.8108; 0.5628 0.6647 0.5639; 0.6819 0.6531 0.3263; 0.5656 0.6478 0.0697; 0.5929 0.3650 0.8928; 0.6437 0.4003 0.6434; 0.6186 0.3922 0.3846; 0.6377 0.3866 0.1308; 0.6608 0.1341 0.8476; 0.5744 0.1586 0.5837; 0.6841 0.1534 0.3484; 0.6183 0.1254 0.1070; 0.3604 0.8543 0.8733; 0.3835 0.8575 0.6236; 0.3659 0.8559 0.3732; 0.4028 0.8611 0.1208; 0.4227 0.5870 0.8253; 0.3165 0.5935 0.5754; 0.4318 0.5880 0.3220; 0.3125 0.5889 0.0781; 0.3491 0.3567 0.8763; 0.3843 0.3590 0.6280; 0.3694 0.3553 0.3803; 0.3878 0.3488 0.1296; 0.4234 0.0916 0.8309; 0.3234 0.0954 0.5811; 0.4342 0.0936 0.3284; 0.3364 0.0971 0.0767; 0.1036 0.9041 0.8872; 0.1340 0.8950 0.6297; 0.1123 0.8959 0.3769; 0.1569 0.8792 0.1340; 0.1742 0.6598 0.8264; 0.0667 0.6613 0.5799; 0.1769 0.6567 0.3271; 0.0579 0.6632 0.0679; 0.0984 0.3872 0.8726; 0.1338 0.3920 0.6252; 0.1176 0.3914 0.3752; 0.1337 0.3909 0.1240; 0.1693 0.1553 0.8272; 0.0699 0.1559 0.5805; 0.1824 0.1551 0.3316; 0.0764 0.1384 0.0867"}}, "notes_on_the_results": {"doubts": ["In r²SCAN+rVV10 and r²SCAN the polar cell lies 25 to 28% of the way from the pure phase to the tetragonal phase, so its piezoelectric constants can be far from an undistorted one's.", "The methods disagree widely on the polar phase's e33, in C/m²: from -4.06 to -1.84.", "The methods disagree widely on the tetragonal phase's mean static permittivity: from 36.6 to 66.0."]}, "run_times": ["one phase's search with PET-MAD, and its r²SCAN+rVV10 relaxations in our DFT code, 6 runs (95 atoms): 612 to 2,609 s each on 4 vCPUs (AMD EPYC).", "one phase's r²SCAN+rVV10 relaxations in our DFT code as a clamped film, with starts and steps from PET-MAD, 3 runs (95 atoms): 356 to 2,015 s each on 8 vCPUs (AMD EPYC 9755, Intel Xeon).", "r²SCAN+rVV10 relaxations and responses to fields and strains, for 2 phases, in our DFT code (95 atoms): 1,671 s on 16 vCPUs (AMD EPYC).", "the phases relaxed again in r²SCAN, in our DFT code, with steps from PET-MAD (95 atoms): 243 s on 8 vCPUs (AMD EPYC 9755).", "r²SCAN relaxations and responses to fields and strains, for 2 phases, in our DFT code (95 atoms): 1,487 s on 16 vCPUs (Intel Xeon).", "the phases relaxed again in PBEsol, in our DFT code, with steps from PET-MAD (95 atoms): 101 s on 8 vCPUs (AMD EPYC).", "PBEsol relaxations and responses to fields and strains, for 2 phases, in our DFT code (95 atoms): 726 s on 16 vCPUs (AMD EPYC).", "the phases relaxed again in LDA, in our DFT code, with steps from PET-MAD (95 atoms): 144 s on 8 vCPUs (AMD EPYC).", "LDA relaxations and responses to fields and strains, for 2 phases, in our DFT code (95 atoms): 563 s on 16 vCPUs (Intel Xeon).", "HSE06 single points in our DFT code, with a search for lower electronic states (95 atoms): 379 s on 16 vCPUs (AMD EPYC)."]}